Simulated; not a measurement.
{"formula": "Cr3SnS8", "space_group": "R-3m", "property": "electric field gradients and quadrupole couplings", "method": {"name": "r²SCAN", "program": "dft", "known_error": "In our tests on 74 crystals, none a known magnet or with a U, 83 quadrupole couplings lay typically 10% from the measured ones, but small ones can be far off, and in four salts with nearly degenerate d orbitals Fe's Mössbauer splittings were mostly 1.6 to 3 times too large."}, "notes": ["The gradients are for atoms at rest. Vzz is the tensor's principal value of largest size. A coupling is the size of eQVzz/h, for the isotope's tabulated quadrupole moment Q (Stone, IAEA, INDC(NDS)-0833, 2021). A site's number counts its element's sites in the structure's order.", "Spin–orbit coupling is left out, which can move the gradients at and beside Sn. In our tests it moved some heavy elements' by next to nothing, and Bi's in Bi₂Se₃ by over half.", "The gradients are those of the magnetic state, whose order, uneven filling of the orbitals or slight distortion can give a site a gradient or an asymmetry that the structure's symmetry forbids. Where it makes a site's atoms differ, the largest is given. An NQR line leaves out the hyperfine field of that order, which would split it.", "The remaining notes are on the crystal's structure and ground state.", "Without a U, r²SCAN can turn an insulating sulfide or selenide with moments into a metal, as r²SCAN did GaV₄S₈ in our tests, though most such metals had no gap in HSE06 either.", "r²SCAN can give a metal moments that are too large, or that the real one lacks, and can choose the wrong order."], "caution": "Some of these results are doubtful; see the notes after them.", "structure": {"cell": {"a": 6.753, "c": 18.147}, "sites": [["Cr", "9d", 0.5, 0, 0.5], ["Sn", "3a", 0, 0, 0], ["S", "6c", 0, 0, 0.2407], ["S", "18h", 0.1675, 0.8325, 0.5754]], "relaxed_in": "r²SCAN", "starting_structure": "a calculated one from the Materials Project"}, "values": {"sites": {"Cr": {"Vzz_1e21_V_per_m2": -1.95, "asymmetry": 0.45, "isotope": "53Cr", "quadrupole_coupling_size_MHz": 7.09, "highest_NQR_line_MHz": 3.66}, "Sn": {"Vzz_1e21_V_per_m2": -4.3, "asymmetry": 0.0}, "S1": {"Vzz_1e21_V_per_m2": -5.75, "asymmetry": 0.0, "Vzz_axis": "along c", "isotope": "33S", "quadrupole_coupling_size_MHz": 9.65, "highest_NQR_line_MHz": 4.82}, "S2": {"Vzz_1e21_V_per_m2": 4.53, "asymmetry": 0.76, "Vzz_axis": "towards a neighbouring Sn", "isotope": "33S", "quadrupole_coupling_size_MHz": 7.6, "highest_NQR_line_MHz": 4.15}}}, "ground_state": {"method": "r²SCAN", "program": "dft", "energy_above_hull_meV_per_atom": 138, "magnetic_order": "ferromagnetic", "kind_of_order_is_decided_in_this_method": false}, "notes_on_the_results": {"notes": ["By Löwdin's projections, S1's p orbital along the axis of Vzz holds 1.59 electrons, and the two across it 1.45 each on average; S2's p orbital along the axis of Vzz holds 1.42 electrons, and the two across it 1.55 each on average. These counts move charge from anions to cations, so they compare only between sites with like neighbours, and to about 0.03 electron. In our tests an imbalance of under 0.2 electron followed the gradient poorly.", "At Cr and Sn, a coarser mesh of k-points may change the gradient by up to a quarter, or by 0.04 × 10²¹ V/m² where it is small.", "The remaining notes are on the crystal's structure and ground state.", "The magnetic order is undecided, since the lowest states are too close to rank with confidence."]}, "run_times": {"this_property": ["r²SCAN single point with electric field gradients, 2 runs (12 atoms, spin-polarised): 20 s (432 k-points) and 30 s (800 k-points) on 16 vCPUs (AMD EPYC).", "r²SCAN single point (12 atoms, 8×8×8 k-mesh, spin-polarised): 26 s on 16 vCPUs (AMD EPYC).", "Together these used 20 vCPU-minutes."]}}